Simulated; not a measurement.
{"material": "amorphous Y₀.₇Sm₀.₃O₁.₅ on GaAs", "family": "amorphous insulators on silicon, germanium and other cubic channels", "design": {"channel": "GaAs", "host": "Y", "guest": "Sm", "share": 0.3, "nitrogen": 0}, "what": "one cell of amorphous Y₀.₇Sm₀.₃O₁.₅", "formula": "Sm12Y28O60", "method": "Quenched from the melt with the learned potential PET-MAD, which also gave the vibrations, and relaxed with its cell in r²SCAN (our DFT code). The gap with vibrations is from one snapshot, so its difference from the gap at rest is noisy. A gap is at Γ. It passes over one filled level for every 20 anions, and up to as many empty ones that are spread over fewer than ten atoms. The optical permittivity is from r²SCAN in VASP.", "check_against_measurements": {"summary": "This method failed its check, against internal photoemission from one group on 12 channels and photoemission from seven groups on silicon. Between channels, a change in the insulator's conduction edge over the channel's valence edge was 0.68 eV off (root mean square), where 0.5 was allowed and predicting no change gives 0.70. A change of insulator was 0.69 eV off for electrons, against 0.64, and 0.87 for holes, against 0.92. Without silica, both were about twice as far off as predicting no change. Against internal photoemission, the conduction edges of insulators other than silica lay 0.5 eV too low on silicon, on average, and 0.5 eV too high on germanium. Barriers for holes were 0.7 eV too high on average, and Al₂O₃'s and HfO₂'s on silicon 0.9 to 2.3 eV too high. Nine of the alloy channels weren't compared, SiGe among them. The channel's gap, which the barrier for electrons subtracts, is unchecked, as are the density, the permittivity and the bonds.", "properties": {}}, "known_limit": "Where our DFT code holds a lanthanide's 4f shell in the core, it uses pslibrary's PAW files with an added f projector. That projector was set by agreement with VASP, so a repeat in VASP isn't wholly independent.", "caveats": ["The learned potential treated Sm as Y. DFT has Sm with its 4f shell in the core, so the edges leave out any 4f levels.", "By our own rule, a cell is partly crystallised if its cations' strongest Bragg peak is over half a perfect crystal's. Glassy ones have 0.15 to 0.4 of it, and some lie between.", "The hybrid's gaps of these glasses can miss those of real films by about 2 eV either way. Silica's is 9.9 eV against a measured 8.9 (Afanas'ev and Stesmans, 2000)."], "quench_ps": 13.8, "partly_crystallised": true, "density_g_cm3": 5.642, "optical_permittivity_zz": 3.839, "gap_ev": {"r2scan": 3.76, "hse06": 4.737, "dielectric_dependent_pbe0": 5.561, "dielectric_dependent_pbe0_with_vibrations": 5.343}, "cations": {"Sm": {"anions_around": 6.417, "median_bond_angstrom": 2.37}, "Y": {"anions_around": 5.786, "median_bond_angstrom": 2.27}}, "largest_force_left_ev_angstrom": 0.053, "structure_from_learned_potential": {"lattice_angstrom": [[11.449, 0.0, 0.0], [0.0, 11.449, 0.0], [0.0, 0.0, 11.449]], "sites_fractional": [["Sm", 0.7982, 0.5747, 0.2078], ["O", 0.1756, 0.2363, 0.618], ["O", 0.1766, 0.548, 0.0136], ["Y", 0.0436, 0.6665, 0.9477], ["Sm", 0.0478, 0.9806, 0.8898], ["Y", 0.7854, 0.754, 0.8155], ["Y", 0.3137, 0.4809, 0.8888], ["Y", 0.0669, 0.5705, 0.6288], ["O", 0.2038, 0.3077, 0.9258], ["O", 0.6676, 0.0246, 0.5282], ["O", 0.6579, 0.8466, 0.9344], ["Y", 0.03, 0.7635, 0.3324], ["O", 0.4517, 0.505, 0.5329], ["Y", 0.5476, 0.9868, 0.8495], ["O", 0.9228, 0.9707, 0.0422], ["Y", 0.5871, 0.3619, 0.0496], ["Y", 0.5522, 0.1702, 0.4621], ["O", 0.9442, 0.3826, 0.9132], ["Sm", 0.3248, 0.645, 0.4627], ["Y", 0.7837, 0.7005, 0.5062], ["O", 0.1678, 0.7381, 0.6074], ["O", 0.6928, 0.1905, 0.0759], ["Y", 0.3155, 0.3829, 0.6067], ["O", 0.953, 0.6326, 0.7808], ["Y", 0.2821, 0.9699, 0.3644], ["Sm", 0.311, 0.0847, 0.6427], ["O", 0.4381, 0.1519, 0.8138], ["O", 0.9393, 0.4063, 0.6659], ["Y", 0.5703, 0.2702, 0.7346], ["Sm", 0.8207, 0.4187, 0.5157], ["Sm", 0.0771, 0.4697, 0.3448], ["O", 0.6661, 0.1321, 0.3097], ["Y", 0.2792, 0.8936, 0.0789], ["O", 0.7359, 0.5608, 0.6376], ["Sm", 0.3049, 0.574, 0.1682], ["Sm", 0.2961, 0.7949, 0.749], ["O", 0.9213, 0.8918, 0.7657], ["Y", 0.0498, 0.9057, 0.6104], ["O", 0.8676, 0.6964, 0.9977], ["O", 0.6497, 0.7997, 0.4184], ["Y", 0.0395, 0.0605, 0.1733], ["O", 0.9109, 0.079, 0.3138], ["O", 0.1679, 0.8102, 0.9359], ["O", 0.8658, 0.7596, 0.2488], ["O", 0.6907, 0.4047, 0.2035], ["Y", 0.8172, 0.4833, 0.8077], ["Y", 0.7858, 0.8424, 0.0899], ["O", 0.1902, 0.4699, 0.7395], ["O", 0.3962, 0.7461, 0.1163], ["O", 0.6615, 0.3152, 0.544], ["O", 0.1791, 0.64, 0.3065], ["O", 0.4589, 0.2976, 0.3482], ["Y", 0.5567, 0.4563, 0.3808], ["O", 0.4335, 0.9902, 0.0002], ["O", 0.4502, 0.4213, 0.7629], ["Y", 0.3192, 0.2433, 0.2433], ["Sm", 0.8104, 0.2419, 0.2422], ["O", 0.1974, 0.4891, 0.4966], ["O", 0.729, 0.5492, 0.3908], ["O", 0.2089, 0.3979, 0.2112], ["O", 0.4289, 0.9304, 0.7168], ["O", 0.4177, 0.031, 0.4899], ["O", 0.3778, 0.05, 0.2242], ["O", 0.6922, 0.8261, 0.6655], ["O", 0.4248, 0.7209, 0.6137], ["O", 0.1443, 0.8942, 0.2344], ["Y", 0.3244, 0.1595, 0.9586], ["O", 0.1685, 0.0097, 0.5083], ["Sm", 0.0676, 0.3798, 0.0637], ["Sm", 0.8281, 0.2084, 0.9392], ["O", 0.3988, 0.6579, 0.8427], ["Y", 0.5239, 0.8759, 0.5484], ["O", 0.1642, 0.1493, 0.3063], ["Y", 0.5357, 0.6783, 0.9837], ["O", 0.4471, 0.5019, 0.0377], ["O", 0.9602, 0.5875, 0.4611], ["O", 0.6602, 0.6052, 0.8543], ["Y", 0.5546, 0.0758, 0.1537], ["O", 0.9199, 0.8387, 0.4764], ["O", 0.4414, 0.5863, 0.3066], ["Y", 0.5339, 0.5866, 0.6965], ["O", 0.6485, 0.9184, 0.2064], ["O", 0.9493, 0.2274, 0.1075], ["O", 0.9394, 0.3242, 0.392], ["O", 0.9369, 0.0671, 0.5742], ["Y", 0.5339, 0.7623, 0.2658], ["O", 0.4394, 0.242, 0.0848], ["O", 0.1842, 0.9676, 0.7474], ["Sm", 0.7637, 0.966, 0.3698], ["O", 0.6903, 0.1132, 0.7999], ["O", 0.3928, 0.8142, 0.3907], ["Y", 0.0685, 0.3006, 0.7712], ["O", 0.9708, 0.4981, 0.1822], ["O", 0.1763, 0.0542, 0.0254], ["O", 0.9693, 0.1445, 0.8282], ["Y", 0.0467, 0.1644, 0.4622], ["O", 0.6508, 0.6746, 0.1372], ["O", 0.6919, 0.3482, 0.879], ["Y", 0.7932, 0.0131, 0.6738], ["O", 0.4331, 0.2348, 0.6012]]}, "structure_after_r2scan": {"lattice_angstrom": [[10.924, -0.105, -0.137], [-0.105, 11.871, 0.13], [-0.137, 0.13, 11.926]], "sites_fractional": [["Sm", 0.7899, 0.5735, 0.2289], ["O", 0.1696, 0.2354, 0.6159], ["O", 0.1728, 0.5506, 0.0052], ["Y", 0.0533, 0.6776, 0.932], ["Sm", 0.0268, 0.9659, 0.8845], ["Y", 0.7824, 0.7665, 0.8044], ["Y", 0.3187, 0.4796, 0.8826], ["Y", 0.0646, 0.5651, 0.6279], ["O", 0.2097, 0.3108, 0.925], ["O", 0.668, 0.0098, 0.5498], ["O", 0.6508, 0.8412, 0.9267], ["Y", 0.0414, 0.7724, 0.32], ["O", 0.4567, 0.5083, 0.5297], ["Y", 0.5414, 0.9891, 0.8594], ["O", 0.8962, 0.0104, 0.0365], ["Y", 0.5862, 0.3653, 0.0532], ["Y", 0.5586, 0.1631, 0.4815], ["O", 0.9452, 0.3712, 0.9079], ["Sm", 0.3235, 0.6479, 0.4597], ["Y", 0.7764, 0.6841, 0.5099], ["O", 0.1503, 0.7361, 0.6074], ["O", 0.6944, 0.2071, 0.0923], ["Y", 0.3211, 0.3823, 0.6072], ["O", 0.9458, 0.6336, 0.7803], ["Y", 0.2875, 0.9784, 0.3638], ["Sm", 0.3057, 0.0809, 0.6459], ["O", 0.4216, 0.1452, 0.8177], ["O", 0.9431, 0.4084, 0.6738], ["Y", 0.5678, 0.2651, 0.7511], ["Sm", 0.8147, 0.3995, 0.5305], ["Sm", 0.0751, 0.4638, 0.3501], ["O", 0.6679, 0.1384, 0.3272], ["Y", 0.2842, 0.9003, 0.078], ["O", 0.72, 0.5214, 0.6431], ["Sm", 0.3035, 0.5815, 0.1599], ["Sm", 0.2917, 0.7926, 0.7454], ["O", 0.8913, 0.913, 0.7345], ["Y", 0.0339, 0.9009, 0.5986], ["O", 0.9134, 0.7942, 0.9514], ["O", 0.6557, 0.7976, 0.4144], ["Y", 0.0402, 0.0652, 0.1662], ["O", 0.9205, 0.0846, 0.3055], ["O", 0.183, 0.8139, 0.9314], ["O", 0.9, 0.7453, 0.2053], ["O", 0.6664, 0.4126, 0.2143], ["Y", 0.8114, 0.4786, 0.8074], ["Y", 0.7878, 0.8502, 0.0826], ["O", 0.1927, 0.4642, 0.7358], ["O", 0.4012, 0.7529, 0.1096], ["O", 0.703, 0.2479, 0.6038], ["O", 0.17, 0.6378, 0.3012], ["O", 0.454, 0.2945, 0.3736], ["Y", 0.5391, 0.4608, 0.3695], ["O", 0.4406, 0.0032, 0.0124], ["O", 0.4512, 0.4207, 0.7595], ["Y", 0.3267, 0.2462, 0.248], ["Sm", 0.8209, 0.2548, 0.2464], ["O", 0.1966, 0.492, 0.5032], ["O", 0.7157, 0.5399, 0.4031], ["O", 0.2189, 0.4027, 0.2153], ["O", 0.4371, 0.9264, 0.7173], ["O", 0.4199, 0.0295, 0.4963], ["O", 0.3848, 0.0586, 0.2293], ["O", 0.6687, 0.7516, 0.6491], ["O", 0.4154, 0.7206, 0.6115], ["O", 0.1506, 0.9021, 0.2277], ["Y", 0.3219, 0.1617, 0.9662], ["O", 0.1641, 0.0036, 0.5022], ["Sm", 0.0707, 0.3828, 0.0613], ["Sm", 0.8309, 0.1987, 0.9505], ["O", 0.4017, 0.6515, 0.8387], ["Y", 0.5267, 0.8679, 0.5496], ["O", 0.171, 0.1489, 0.3053], ["Y", 0.5404, 0.6775, 0.9798], ["O", 0.4503, 0.5073, 0.0347], ["O", 0.9489, 0.5694, 0.4692], ["O", 0.6766, 0.608, 0.8619], ["Y", 0.5665, 0.082, 0.1659], ["O", 0.919, 0.8208, 0.458], ["O", 0.444, 0.6011, 0.3033], ["Y", 0.5386, 0.593, 0.6938], ["O", 0.66, 0.9248, 0.2063], ["O", 0.9634, 0.2279, 0.1113], ["O", 0.943, 0.3149, 0.4048], ["O", 0.9209, 0.0519, 0.5365], ["Y", 0.538, 0.7752, 0.2617], ["O", 0.4364, 0.2478, 0.0911], ["O", 0.1659, 0.9561, 0.7375], ["Sm", 0.7793, 0.972, 0.394], ["O", 0.684, 0.1116, 0.8209], ["O", 0.3944, 0.8223, 0.3854], ["Y", 0.0715, 0.3016, 0.7715], ["O", 0.944, 0.4617, 0.1904], ["O", 0.171, 0.0488, 0.0177], ["O", 0.9583, 0.1433, 0.8059], ["Y", 0.0521, 0.1574, 0.453], ["O", 0.6605, 0.6891, 0.1331], ["O", 0.6851, 0.3464, 0.8901], ["Y", 0.8051, 0.0806, 0.6749], ["O", 0.4395, 0.2346, 0.6086]]}, "run_times": ["r²SCAN and HSE06 on the channel's crystal in our DFT code (8 atoms): 46 s on 16 vCPUs (Intel Xeon).", "melt, quench and vibrations of the glass with PET-MAD, 6 runs (100 atoms): 1,070 to 2,047 s each on 4 vCPUs (AMD EPYC, Intel Xeon).", "r²SCAN relaxation of the glass in our DFT code, 6 runs (100 atoms): 304 to 587 s each on 16 vCPUs (AMD EPYC, Intel Xeon).", "levels of the glass in our DFT code, once with HSE06 and twice with dielectric-dependent PBE0, 6 runs (100 atoms): 270 to 549 s each on 16 vCPUs (AMD EPYC, Intel Xeon).", "melt and quench of the insulator on the channel with PET-MAD, 10 runs (225 atoms): 669 to 1,077 s each on 16 vCPUs (AMD EPYC, Intel Xeon).", "r²SCAN relaxation of the stack in our DFT code, 10 runs (225 atoms): 293 to 759 s each on 16 vCPUs (AMD EPYC, Intel Xeon)."]}